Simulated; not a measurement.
{"formula": "K2PtTe2", "space_group": "Immm", "property": "relaxed structure and formation energy", "method": {"name": "r²SCAN+rVV10", "program": "our DFT code", "known_error": "On compounds with a large volume per atom in our tests, it missed measured formation enthalpies by 0.06 eV per atom and volumes by 1.7% on average. Its competing phases and elements may have used any of our builds. Put on one zero, their energies agreed within 0.13 meV per atom in nine of ten, but about one magnetic run in fifty ended in another state."}, "notes": ["A learned potential took the relaxation's first steps, and DFT finished it. No distortion of lower symmetry was looked for, except any that an order of spins or orbitals brings, so the crystal may be unstable against one.", "The values with spin–orbit coupling rest on a further run, with no atom moved. All the others leave it out. In our tests on six compounds, our DFT code and VASP differed by 0.01 eV per atom on average in the coupling's effect on the formation energy.", "The hull is built from a list of measured and predicted phases of these elements, in the same method. Most of those were relaxed by a learned potential and then loosely by DFT, which in a few left the potential's cell as it was.", "In our tests the cohesive energies of 22 transition metals missed by 0.4 eV per atom on average, and a compound carries its elements' errors in proportion.", "The formation energy is relative to bcc K, fcc Pt and trigonal Te.", "Our list of phases has no other structure of this formula, so none was compared.", "Without spin–orbit coupling, a narrow gap in r²SCAN+rVV10 of a compound of Sb, Te, Hg or Tl can be too wide as well as too narrow."], "values": {"formation_energy_eV_per_atom": -0.933, "energy_above_hull_meV_per_atom": 0, "cohesive_energy_eV_per_atom": 3.53, "band_gap_eV": 1.0, "gap_is_direct": false, "least_direct_gap_eV": 1.57, "density_g_per_cm3": 5.53, "volume_Å3_per_atom": 31.76, "magnetic_order": "none", "formation_energy_with_spin_orbit_eV_per_atom": -0.908, "band_gap_with_spin_orbit_eV": 0.96, "least_direct_gap_with_spin_orbit_eV": 1.41, "dimensions_of_bonding": 3, "is_polar": false, "nearest_neighbours_Å": {"Pt–Te": 2.65, "K–Te": 3.48}, "neighbours": {"K": "6 Te (2 at 3.48 and 4 at 3.61 Å) and 2 Pt at 3.60 Å", "Pt": "4 Te at 2.65 Å [PtTe₄ square, angles 83 to 97°]", "Te": "2 Pt at 2.65 Å (97° apart) and 6 K (2 at 3.48 and 4 at 3.61 Å)"}, "shortest_distances_of_other_pairs_Å": {"K–K": 3.97, "Pt–Pt": 3.97}, "lowest_mixture_of_other_formulas": [{"formula": "K2Te", "space_group": "Fm-3m", "share_of_atoms": 0.48, "formation_energy_eV_per_atom": -1.205, "structure_is_from": "the Materials Project"}, {"formula": "KPt2Te3", "space_group": "R-3m", "share_of_atoms": 0.48, "formation_energy_eV_per_atom": -0.64, "structure_is_by_analogy": true}, {"formula": "Pt", "share_of_atoms": 0.04}], "energy_above_that_mixture_meV_per_atom": -48}, "structure": {"cell": {"a": 3.968, "b": 7.862, "c": 10.181}, "sites": [["K", "4i", 0, 0, 0.2946], ["Pt", "2b", 0, 0.5, 0.5], ["Te", "4g", 0, 0.2234, 0]], "relaxed_in": "r²SCAN+rVV10", "before_relaxation": {"source": "a calculated one from the Materials Project", "space_group": "Immm", "cell": {"a": 3.988, "b": 7.931, "c": 10.326}, "sites": [["K", "4i", 0, 0, 0.2935], ["Pt", "2b", 0, 0.5, 0.5], ["Te", "4g", 0, 0.2216, 0]]}}, "notes_on_the_results": {"notes": ["Through its 4 Te, Pt shares edges with 2 Pt. That count leaves out K.", "The relaxed crystal is itself among the listed phases, one from the Materials Project, and the Materials Project or the COD lists a sample in its space group.", "No moments survive from a start with parallel spins.", "The band gap is indirect, from the zone-boundary point k = (0, 0, 1) to a point near k = (0.26, 0.5, 0.04). The least direct gap lies at a point near k = (0.23, 0.5, 0.05). Here k is in the reciprocal axes of the conventional cell."]}, "run_times": {"relaxation_and_ground_state": ["Our DFT code, r²SCAN+rVV10 single point, 3 runs (5 atoms): from 3 s (45 k-points) to 19 s (288 k-points) on 4 vCPUs (Intel Xeon), summing to 29 s.", "Our DFT code, r²SCAN+rVV10 relaxation (5 atoms, 72 k-points, 6 steps): 7 s on 4 vCPUs (AMD EPYC 9R45).", "Our DFT code, r²SCAN+rVV10 single point with band energies, 3 runs (5 atoms, 72 k-points): from 8 s (bands at 20 k-points) to 11 s (bands at 30 k-points) on 4 vCPUs (Intel Xeon), summing to 29 s.", "Our DFT code, r²SCAN+rVV10+SOC single point with band energies (5 atoms, 45 k-points, bands at 13 k-points): 8 s on 4 vCPUs (Intel Xeon 6975P-C).", "Together these used 4.9 vCPU-minutes."]}}